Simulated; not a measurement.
{"material": "amorphous Si₈₃Zn₁₇ oxide", "family": "silicate glasses and oxynitrides", "design": {"base": "Si", "second": "Zn", "second_percent": 17, "third": null, "third_percent": 0, "fourth": null, "fourth_percent": 0, "nitrogen": 0}, "nominal_atomic_percent": {"O": 64.66, "Si": 29.33, "Zn": 6.01}, "method": "One cell of this glass, which learned potentials quenched from the melt and DFT then relaxed. One cell's values scatter about the glass's. Springs kept the hot anions from pairing. So fast a quench leaves more disorder than a real glass has, and the composition may really crystallise or unmix. VASP then calculated the cells in r²SCAN+rVV10 at one k-point, without spin. A cell counts as relaxed if no force is over 0.15 eV/Å. A learned potential proposes how the ions follow a strain or a field, and directions in which it slides are pinned. That can leave one cell's modulus a fifth too high. The moduli are Voigt's averages, an upper bound. Neighbours are counted within 1.32 times the cation's usual distance to its three nearest anions, and their means are over the cations. The mean bond length averages each kind of bond's median. The formation energy is from the elements' crystals and molecules, whose runs had their own cutoff and k-meshes, with no correction. The electrons' responses are plain r²SCAN's. The spectrum is of independent electrons on a finer mesh, with the empty bands raised by HSE06's shift. Tauc's line is fitted where α is 30,000 to 200,000 per cm, and no gap is given where it ends well below the cells' lowest transitions. The index is at 633 nm, from ε∞ in a finite field, with that spectrum's dispersion.", "check_against_measurements": {"summary": "Against measurements on dense films and bulk glasses of oxides and oxynitrides, this method's mean error, and its root-mean-square error in a change, were: density 1% low and 5% (45 cases); Young's modulus 18% low and 21% (29 cases); index 1% high and 3% (34 cases); dielectric constant κ 3% low and 37% (76 cases); Tauc gap 13% low and 23% (31 cases, and 1 with no value). Over amorphous materials of all sorts, they were 1% high and 2% for 50 bond lengths, and 1% high and 13% for 53 coordination numbers. No formation energy or thermal conductivity was compared.", "properties": {"density": {"bar": "met", "least_change_taken_as_resolved": "12%"}, "Young's modulus": {"bar": "missed, with an error in a change of 21% (23% among films), against a bar of 11% and 64% for predicting no change", "least_change_taken_as_resolved": "26%"}, "refractive index": {"bar": "missed, with an error in a change of 4.1% among films, against a bar of 3.5% and 19% for predicting no change", "least_change_taken_as_resolved": "7%"}, "dielectric constant κ": {"bar": "missed, with an error in a change of 37% (45% among films), against a bar of 15% and 90% for predicting no change", "least_change_taken_as_resolved": "57%"}, "Tauc gap": {"bar": "missed, with an error in a change of 23%, against a bar of 9% and 39% for predicting no change", "least_change_taken_as_resolved": "26%"}, "mean bond length": {"bar": "missed, with an error in a change of 2.7% among films, against a bar of 2% and 22% for predicting no change", "least_change_taken_as_resolved": "4%"}, "mean coordination number": {"bar": "missed, with an error in a change of 13% (15% among films), against a bar of 10% and 69% for predicting no change", "least_change_taken_as_resolved": "17%"}}}, "atoms_in_the_cell": {"O": 64, "Si": 29, "Zn": 6}, "density_g_per_cm3": 2.431, "youngs_modulus_gpa": 46.587, "mean_coordination": 3.971, "mean_bond_length_angstrom": 1.677, "formation_energy_ev_per_atom": -2.768, "static_dielectric_constant": 4.753, "refractive_index": 1.484, "tauc_gap_ev": 5.226, "bulk_modulus_gpa": 29.001, "shear_modulus_gpa": 18.903, "electronic_dielectric_constant": 2.175, "hse06_gap_between_levels_at_gamma_ev": 5.187, "failures": [], "structure_from_the_learned_potential": {"cubic_cell_side_angstrom": 11.547, "positions_angstrom": {"O": [[3.919, 6.175, 7.977], [1.313, 10.323, 9.334], [7.918, 8.707, 5.883], [10.772, 3.267, 10.022], [10.143, 9.351, 7.768], [9.344, 1.977, 5.051], [0.622, 10.276, 6.043], [6.577, 0.766, 9.406], [8.105, 2.989, 9.538], [6.191, 5.402, 7.352], [4.116, 4.318, 10.302], [2.963, 1.578, 6.122], [6.161, 7.693, 4.067], [3.728, 7.006, 3.084], [8.663, 7.817, 3.499], [11.42, 4.946, 0.568], [1.862, 5.05, 9.078], [8.066, 5.794, 1.929], [7.256, 3.318, 2.186], [9.811, 7.471, 9.559], [4.518, 6.178, 5.36], [1.861, 2.931, 10.777], [5.192, 7.622, 10.589], [9.941, 2.525, 7.576], [9.302, 0.975, 9.776], [1.57, 0.359, 4.369], [7.975, 9.334, 9.323], [3.391, 1.997, 3.495], [3.79, 9.763, 10.255], [11.032, 2.395, 3.068], [5.284, 1.788, 7.391], [10.365, 7.092, 1.753], [1.323, 6.857, 1.875], [3.307, 8.191, 0.804], [0.404, 0.576, 10.976], [10.584, 11.473, 4.045], [8.827, 1.257, 2.52], [4.114, 3.919, 6.472], [0.648, 9.408, 3.614], [8.069, 8.246, 0.873], [7.771, 1.165, 7.046], [2.246, 1.262, 1.214], [7.832, 6.131, 5.414], [7.512, 1.52, 0.234], [6.055, 10.741, 7.308], [7.298, 6.577, 9.719], [5.944, 4.914, 0.553], [8.827, 5.575, 7.907], [4.156, 3.091, 1.176], [7.901, 3.699, 6.316], [2.667, 7.38, 9.921], [11.453, 5.034, 3.216], [1.763, 3.59, 2.245], [3.367, 5.563, 0.895], [9.478, 3.196, 0.777], [1.457, 7.294, 7.532], [5.711, 5.259, 3.13], [9.288, 5.249, 10.636], [10.372, 9.97, 10.339], [0.957, 9.659, 0.279], [1.295, 3.07, 4.725], [3.405, 11.102, 7.968], [2.957, 0.624, 10.332], [3.01, 2.736, 8.468]], "Si": [[6.385, 0.65, 7.766], [3.728, 8.259, 10.78], [8.821, 6.202, 9.427], [1.812, 1.339, 11.198], [2.286, 1.771, 4.663], [8.281, 2.317, 1.425], [5.06, 6.552, 3.884], [9.942, 1.362, 3.694], [2.66, 3.765, 9.646], [6.782, 4.846, 1.976], [4.672, 5.397, 6.725], [2.953, 6.899, 1.685], [10.256, 4.167, 11.289], [4.409, 4.465, 0.374], [2.354, 6.54, 8.579], [8.712, 7.311, 1.959], [2.926, 2.479, 2.018], [8.724, 2.322, 6.488], [0.305, 10.493, 10.653], [0.413, 10.71, 4.467], [11.498, 5.941, 1.849], [2.894, 10.821, 9.444], [7.772, 1.481, 10.184], [7.75, 5.236, 6.742], [9.585, 9.073, 9.233], [7.664, 7.657, 4.768], [0.561, 3.554, 3.34], [9.654, 2.466, 9.163], [3.885, 2.466, 7.15]], "Zn": [[7.439, 9.521, 7.434], [0.512, 8.992, 1.872], [0.237, 8.687, 7.289], [5.508, 6.111, 9.407], [7.111, 8.257, 10.803], [2.128, 11.024, 6.742]]}}, "structure_relaxed_by_dft": {"cubic_cell_side_angstrom": 11.507, "positions_angstrom": {"O": [[3.885, 6.157, 7.954], [1.3, 10.272, 9.351], [7.918, 8.705, 5.851], [10.742, 3.232, 9.962], [10.075, 9.411, 7.76], [9.321, 1.954, 4.992], [0.643, 10.254, 6.028], [6.529, 0.753, 9.337], [8.075, 2.968, 9.47], [6.164, 5.341, 7.338], [4.104, 4.321, 10.263], [2.904, 1.557, 6.121], [6.165, 7.699, 4.025], [3.722, 7.0, 3.101], [8.68, 7.785, 3.489], [11.387, 4.917, 0.549], [1.831, 5.045, 9.062], [8.087, 5.772, 1.912], [7.244, 3.301, 2.184], [9.789, 7.468, 9.494], [4.541, 6.172, 5.352], [1.851, 2.94, 10.778], [5.177, 7.58, 10.597], [9.917, 2.472, 7.519], [9.252, 0.94, 9.723], [1.571, 0.342, 4.322], [7.928, 9.331, 9.324], [3.403, 2.019, 3.517], [3.793, 9.74, 10.24], [11.011, 2.345, 3.011], [5.246, 1.777, 7.333], [10.376, 7.106, 1.734], [1.332, 6.803, 1.89], [3.293, 8.195, 0.831], [0.388, 0.586, 10.98], [10.55, 11.395, 4.015], [8.795, 1.211, 2.475], [4.058, 3.909, 6.44], [0.647, 9.328, 3.602], [8.067, 8.232, 0.86], [7.724, 1.147, 6.978], [2.256, 1.263, 1.243], [7.78, 6.122, 5.392], [7.453, 1.516, 0.207], [6.031, 10.671, 7.241], [7.278, 6.574, 9.665], [5.965, 4.901, 0.532], [8.804, 5.553, 7.863], [4.171, 3.093, 1.183], [7.893, 3.679, 6.262], [2.656, 7.358, 9.919], [11.366, 4.997, 3.198], [1.773, 3.6, 2.25], [3.393, 5.568, 0.9], [9.44, 3.17, 0.752], [1.419, 7.315, 7.543], [5.719, 5.259, 3.112], [9.271, 5.232, 10.575], [10.323, 9.942, 10.355], [0.92, 9.628, 0.36], [1.26, 3.05, 4.716], [3.402, 11.05, 7.953], [2.933, 0.632, 10.308], [2.982, 2.727, 8.457]], "Si": [[6.34, 0.628, 7.698], [3.719, 8.241, 10.772], [8.801, 6.193, 9.375], [1.802, 1.345, 11.194], [2.263, 1.759, 4.643], [8.242, 2.288, 1.402], [5.066, 6.548, 3.873], [9.913, 1.319, 3.642], [2.636, 3.765, 9.632], [6.79, 4.832, 1.962], [4.645, 5.376, 6.71], [2.955, 6.892, 1.699], [10.224, 4.135, 11.227], [4.421, 4.463, 0.371], [2.325, 6.537, 8.569], [8.709, 7.294, 1.946], [2.943, 2.486, 2.031], [8.698, 2.29, 6.427], [0.298, 10.458, 10.674], [0.423, 10.641, 4.44], [11.47, 5.9, 1.834], [2.881, 10.783, 9.427], [7.722, 1.463, 10.121], [7.719, 5.206, 6.71], [9.54, 9.078, 9.23], [7.658, 7.647, 4.742], [0.545, 3.527, 3.318], [9.623, 2.427, 9.105], [3.842, 2.457, 7.131]], "Zn": [[7.473, 9.504, 7.42], [0.34, 8.837, 1.879], [0.219, 8.723, 7.285], [5.485, 6.089, 9.383], [7.07, 8.238, 10.774], [2.157, 11.056, 6.678]]}}, "run_times": ["melt and quench on the learned potential PET-MAD-S 1.6, 6 runs (99 atoms): 3,262 to 10,519 s each on 4 vCPUs (AMD EPYC, Intel Xeon).", "r²SCAN+rVV10 relaxation in VASP, 6 runs (99 atoms): 401 to 2,779 s each on 16 vCPUs (AMD EPYC, Intel Xeon).", "r²SCAN response to a field in VASP, 4 runs (99 atoms): 768 to 1,170 s each on 16 vCPUs (Intel Xeon).", "r²SCAN response to a field in VASP (again, by damped steps, as the Born charges had missed their sum rule), 2 runs (99 atoms): 854 to 1,179 s each on 16 vCPUs (AMD EPYC).", "r²SCAN+rVV10 force constants in VASP, 4 runs (99 atoms): 790 to 1,232 s each on 16 vCPUs (AMD EPYC, Intel Xeon).", "r²SCAN+rVV10 elastic constants in VASP, 6 runs (99 atoms): 1,498 to 4,752 s each on 16 vCPUs (AMD EPYC, Intel Xeon).", "HSE06 levels in VASP, 4 runs (99 atoms): 138 to 166 s each on 16 vCPUs (AMD EPYC, Intel Xeon).", "r²SCAN optical spectrum in VASP, 4 runs (99 atoms): 443 to 949 s each on 16 vCPUs (AMD EPYC, Intel Xeon)."]}